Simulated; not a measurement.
{"formula": "C7H5N3O", "space_group": "P2_1/c", "property": "refractive index and optical absorption", "method": {"name": "r²SCAN+rVV10 by independent particles, moved to HSE06's gap, without excitons, local fields, phonons or spin–orbit coupling", "program": "dft", "known_error": "In our tests on 54 crystals with direct gaps over 1.2 eV, it missed the refractive index measured below the gap by 3% on average, while Abbe numbers were about a quarter too high, and absorption near the edge was often only half the measured."}, "notes": ["Local fields would lower the index and the absorption most for light polarised perpendicular to its chains.", "The onsets share the error of HSE06's gap. In our tests on 150 semiconductors to which it gave 1 to 4 eV, HSE06 missed the measured gap by 0.3 eV on average, and was up to about 1 eV too narrow in ionic ones.", "Coordinates of k are in the reciprocal axes of the conventional cell.", "The remaining notes are on the crystal's structure and ground state.", "The gap in r²SCAN+rVV10 is typically 20 to 30% too narrow, by our tests."], "values": {"refractive_index_at_long_wavelengths": 1.87, "electronic_permittivity": 3.49, "refractive_index_at_589_nm": 1.95, "refractive_index_at_589_nm_by_polarisation": {"at 21° from a": 1.55, "along b": 1.99, "at 22° from c": 2.25}, "birefringence_at_long_wavelengths": 0.576, "birefringence_at_589_nm": 0.704, "abbe_number": 13, "onset_of_direct_absorption_at_1_per_μm_eV": 3.48, "onset_above_band_gap_eV": 0.0, "onset_of_direct_absorption_at_10_per_μm_eV": 3.66, "direct_absorption_at_589_nm_per_μm": 0, "efficiency_of_an_ideal_solar_cell_0.5_μm_thick_by_direct_absorption_percent": 1.4}, "structure": {"cell": {"a": 3.611, "b": 13.691, "c": 12.813, "beta": 90.46}, "sites": [["C", "4e", 0.0491, 0.1466, 0.3857], ["C", "4e", 0.0505, 0.6656, 0.5503], ["C", "4e", 0.1033, 0.2362, 0.0138], ["C", "4e", 0.1075, 0.7122, 0.1836], ["C", "4e", 0.1596, 0.6911, 0.6515], ["C", "4e", 0.3265, 0.6179, 0.7206], ["C", "4e", 0.3931, 0.5219, 0.6815], ["H", "4e", 0.0941, 0.0711, 0.3637], ["H", "4e", 0.0864, 0.5923, 0.5204], ["H", "4e", 0.1948, 0.2185, 0.0922], ["H", "4e", 0.1919, 0.6882, 0.2606], ["H", "4e", 0.3136, 0.1078, 0.5608], ["O", "4e", 0.4211, 0.0699, 0.6295], ["N", "4e", 0.153, 0.1715, 0.4827], ["N", "4e", 0.4569, 0.0551, 0.149], ["N", "4e", 0.4276, 0.6418, 0.8149]], "relaxed_in": "r²SCAN+rVV10", "starting_structure": "a measured one from the Crystallography Open Database"}, "ground_state": {"method": "r²SCAN+rVV10", "program": "dft", "energy_above_hull_meV_per_atom": 379, "magnetic_order": "none"}, "notes_on_the_results": {"notes": ["Every transition is moved up by 0.85 eV, which makes the least direct gap 3.48 eV, as in HSE06. That is also its band gap.", "The transition across r²SCAN+rVV10's least direct gap, at the zone-boundary point k = (0.5, 0, 0), is weak: its Kane energy 2|p|²/m is 0.74 eV, as a mean over polarisations. The first transition at that point whose mean Kane energy is 1 eV or more lies 0.47 eV higher.", "Some polarisation reaches 1 per μm at 3.48 eV, and at 3.79 eV all of them do, a spread of 0.32 eV. The first polarisation lies at 16° from c and the last at 17° from a, 88° apart.", "Up to 10 eV, the mean ε₂, smoothed by 0.1 eV, has 6 peaks, of which the lowest in energy and the most prominent are 4.6 at 4.2 eV, 5.5 at 6.0 eV, 2.1 at 7.5 eV and 3.8 at 9.2 eV.", "The remaining notes are on the crystal's structure and ground state.", "Its volume ends 6% smaller than in the measured structure from which it began. The calculation leaves out thermal and zero-point expansion."]}, "run_times": {"this_property": ["HSE06 single point with band energies (64 atoms, 20 k-points, bands at 6 k-points): 25 s on 32 vCPUs (AMD EPYC).", "r²SCAN+rVV10 single point with independent-particle optics (64 atoms, 28 k-points, 14-point k-mesh for the optics, 262 bands, k·p interpolation between the k-points): 41 s on 16 vCPUs (AMD EPYC).", "r²SCAN+rVV10 single point with independent-particle optics (64 atoms, 28 k-points, 1 k-point for the optics, 90 empty bands): 66 s on 16 vCPUs (Intel Xeon).", "Together these used 42 vCPU-minutes."]}}